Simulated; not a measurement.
{"formula": "Hf2TiPd2Al5", "space_group": "P4/mbm", "property": "optical response and colour of a metal", "method": {"name": "r²SCAN", "program": "dft", "known_error": "In our tests on 21 metals, its reflectance near 633 nm missed the measured one by 4 percentage points in the median, but by 19 to 28 in copper, TiN and AuAl₂, and in an earlier test by 38 in VN."}, "notes": ["The spectrum is that of independent particles, without local fields or spin–orbit coupling. The free electrons' damping isn't calculated, but taken as 0.1 eV. The transitions between bands are smeared by 0.1 eV, and their lifetimes, which would smooth peaks and dips, are left out.", "A reflectance is a flat surface's at normal incidence, and the colour is that of its mirror reflection in daylight. They and ε are means over polarisations. The film is free-standing and has that mean ε, and the sunlight is AM1.5G. The sphere is far smaller than the wavelength, and a value for a range is a mean over photon energy.", "The lowest plasmon is taken as the first energy at which ε₁ rises through zero with an ε₂ under 2, or under 5 if that zero is sharp. The strongest peak of energy loss can lie far higher. Over 8 eV ε₁ often grazes zero, so the plasmon can be many eV wide, and another zero could have counted. Its energy hasn't been tested against measurement."], "structure": {"cell": {"a": 9.081, "c": 4.076}, "sites": [["Hf", "4g", 0.1808, 0.6808, 0], ["Ti", "2a", 0, 0, 0], ["Pd", "4g", 0.3823, 0.8823, 0], ["Al", "2c", 0, 0.5, 0.5], ["Al", "8j", 0.0573, 0.2057, 0.5]], "relaxed_in": "r²SCAN", "starting_structure": "a calculated one from the Alexandria database"}, "values": {"unscreened_plasma_energy_of_free_electrons_eV": 2.8, "polarisation_of_plasmon_and_onset": "none, as they are those of the mean ε", "lowest_plasmon_eV": 16.8, "interband_onset_eV": null, "reflectance_percent": {"450 nm": 52, "550 nm": 54, "633 nm": 55, "650 nm": 56}, "permittivity_at_633_nm": {"ε1": -1.1, "ε2": 22}, "interband_ε2": {"0.5 eV": 75, "0.75 eV": 47, "1 eV": 33, "1.25 eV": 31, "1.5 eV": 32, "2 eV": 21, "3 eV": 14, "5 eV": 11}, "plasmonic_quality_−ε1/ε2_at_633_nm": 0.05, "colour_CIELAB": {"L*": 79, "a*": 0, "b*": 3, "C*": 3}, "sunlight_absorbed_by_an_opaque_piece_percent": 42, "daylight_through_a_10_nm_film_percent": 23, "width_of_hyperbolic_range_eV": 0.0, "absorption_of_a_small_sphere_in_water_um2_per_um3": {"400 to 700 nm": 15, "700 to 1350 nm": 4.5}, "mean_interband_ε2_from_800_to_2500_nm": 41}, "ground_state": {"method": "r²SCAN", "program": "dft", "energy_above_hull_meV_per_atom": 90, "magnetic_order": "none"}, "notes_on_the_results": {"notes": ["The mean ε₁ first rises through zero at 0.41 eV, but with an ε₂ of 89 that is too damped to count as a plasmon. The lowest zero that is sharp, or has little loss, is the plasmon at 16.80 eV.", "The mean ε₂ of the transitions between bands is already over 1 at 0.3 eV, the lowest energy that is looked at, so no onset is given. A clear window, in which it stays under 1 just above the plasmon, is looked for only where the plasmon lies under 5 eV.", "At 633 nm, by axis, ε is −3.6 + 24i across c and 3.9 + 17i along c. Depending on the polarisation, it reflects 59% across c and 48% along c, a contrast of 11 points.", "The absorption of a small sphere of it in water has no strong, clear peak between 0.5 and 5 eV, but rises to 44 μm² per μm³ by 5 eV. The sphere's plasmon needs ε₁ near −3.5 and a small ε₂.", "From 1.60 eV to 4.02 eV, ε₁ is negative for one polarisation and positive for another, and that is the widest of several such stretches. But to count as hyperbolic it has to be larger in size than ε₂ in both, and no such range is 0.05 eV wide. Within that stretch it comes nearest at 2.76 eV, where ε is −4.1 + 14i across c and 4.1 + 15i along c."]}, "run_times": {"this_property": ["r²SCAN single point with independent-particle optics (20 atoms, 192 k-points, 96-point k-mesh for the optics, 267 bands, k·p interpolation between the k-points): 5.3 min on 4 vCPUs (Intel Xeon)."]}}